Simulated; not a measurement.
{"formula": "Tb4GaSbS9", "space_group": "Aea2", "property": "a lanthanide's 4f levels, the gap with them, and whether a valence holds", "method": {"name": "r²SCAN+U on the 4f shell, starting from the crystal as relaxed in r²SCAN", "program": "our DFT code", "settings": {"U": 5, "valence": 3}, "run_in": "r²SCAN+U, with Tb³⁺ and U = 5 eV", "in_general": "The crystal is recalculated, unmoved, with U on the 4f electrons, their spins usually parallel, without spin–orbit coupling or multiplets. Gaps are mostly too narrow: at U = 5 eV, EuO gets 0.3 eV in its measured cell, against 0.9 measured (Steeneken, arXiv:1203.6771), and less if relaxed without U. Trivalent ions' 4f levels lie too low against anions' states (empty ones by 1.5–2.5 eV in four oxides), widening Ce³⁺'s gaps. Our DFT code or VASP gives the states and their weights on the 4f shell, and our own scripts steer the shell to its valence and read the levels from those weights.", "caveats": ["This method tends to put a trivalent ion's 4f levels too low against an anion's states. At U = 5 eV, measured gaps put that error at 1.5 to 2.5 eV for the empty levels of four oxides. Filled levels seem at least as far off, and the error may be different beside other anions.", "The U of 5 eV was chosen here among published values, partly by the measured gaps of the lanthanides' sesquioxides, which may have included this crystal.", "Our PAW files hold the 4f electrons of Tb in the core, as those of a trivalent ion, so its 4f moments and levels are left out unless a method treats that shell by name."]}, "notes": ["Which orbitals are filled was chosen by a search in PBEsol+U, which doesn't prove that no filling is lower."], "values": {"band_gap_with_the_4f_electrons_by_r²SCAN+U_in_eV": 2.46, "position_of_the_highest_filled_4f_level_by_r²SCAN+U_in_eV": -2.7, "position_of_the_lowest_empty_4f_level_by_r²SCAN+U_in_eV": 3.4, "whether_the_4f_shell_keeps_its_valence_in_r²SCAN+U": true}, "structure": {"cell": {"a": 13.535, "b": 13.895, "c": 14.151}, "sites": [["Tb", "8b", 0.0997, 0.1719, 0], ["Tb", "8b", 0.104, 0.1096, 0.4526], ["Tb", "8b", 0.1857, 0.1661, 0.7187], ["Tb", "8b", 0.1878, 0.3904, 0.4916], ["Ga", "8b", 0.0906, 0.3949, 0.2272], ["Sb", "8b", 0.114, 0.4207, 0.7635], ["S", "4a", 0, 0, 0.0078], ["S", "4a", 0, 0, 0.6349], ["S", "8b", 0.0125, 0.1927, 0.8199], ["S", "8b", 0.0694, 0.2538, 0.5751], ["S", "8b", 0.0816, 0.0941, 0.2561], ["S", "8b", 0.0997, 0.4093, 0.9361], ["S", "8b", 0.1886, 0.3011, 0.1324], ["S", "8b", 0.1972, 0.4867, 0.3154], ["S", "8b", 0.2444, 0.2324, 0.3868], ["S", "8b", 0.2466, 0.0579, 0.0711]], "relaxed_in": "r²SCAN", "starting_structure": "a measured one from the Crystallography Open Database"}, "notes_on_the_results": {"notes": ["4f levels: our DFT code calculated the crystal again in r²SCAN+U, with U − J = 5 eV on Tb's 4f electrons, which are in the valence, without spin–orbit coupling and without moving an atom. It started Tb as Tb³⁺, 4f⁸, with all 4f spins parallel.", "The shell keeps that count. Its empty orbitals take 0.05 electrons more, by mixing with the neighbours' states.", "The highest filled 4f level is centred 2.7 eV below the top of the filled states that are less than half 4f, and the lowest empty one 3.4 eV above that top. This method tends to put a trivalent ion's 4f levels too low against an anion's states. At U = 5 eV, measured gaps put that error at 1.5 to 2.5 eV for the empty levels of four oxides. Filled levels seem at least as far off, and the error may be different beside other anions.", "Band gap with the 4f electrons: 2.46 eV, from states that are 0% 4f to states that are 0% 4f.", "The spin moment on Tb is 6.01 μB, and the net spin moment 24.00 μB per formula unit. By Hund's rules the free ion has an orbital moment too, which is left out here, and which adds to the spin, for J = 6 and gJ = 9.00 μB."]}, "run_times": {"this_calculation": ["Our DFT code, r²SCAN+U ground state and band edges, after a search of 4f occupations in PBEsol+U (60 atoms, 4 k-points, spin-polarised): 59 min on 32 vCPUs (AMD EPYC)."]}}